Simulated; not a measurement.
{"formula": "C12H8Cl2FeO4S8", "space_group": "P-1", "property": "Bader charges", "method": {"name": "r²SCAN+rVV10, with Bader's analysis of the density", "program": "our DFT code", "known_error": "In our tests on over 100 crystals, our DFT code's and VASP's mean charges of an element differed by 0.01 e in the median, and by about 0.3 e at most, in perchlorates, where our DFT code's match a calculation with all the electrons."}, "notes": ["Sites are numbered by element in the order of the structure's list, and are given only where an element's atoms differ by 0.05 e or more.", "A Bader charge is not an oxidation state: in a salt it's usually smaller, and in an alloy it also counts how the atoms share the space.", "Our own script averages the atoms' charges, and gives any maximum of the density on a bond between two like atoms of a non-metal or metalloid to those atoms.", "The remaining notes are on the crystal's structure and ground state.", "Without a U, the gap in r²SCAN+rVV10 of a compound with moments on an open d shell can be several times too narrow.", "r²SCAN+rVV10 can choose the wrong magnetic order, or give one to a crystal that really has none."], "structure": {"cell": {"a": 8.871, "b": 11.316, "c": 11.31, "alpha": 111.87, "beta": 103.59, "gamma": 100.62}, "sites": [["Fe", "2i", 0.1761, 0.376, 0.3509], ["H", "2i", 0.0376, 0.6144, 0.1276], ["H", "2i", 0.1248, 0.6839, 0.306], ["H", "2i", 0.1327, 0.4923, 0.771], ["H", "2i", 0.1541, 0.3363, 0.6727], ["H", "2i", 0.1666, 0.0877, 0.4871], ["H", "2i", 0.2261, 0.1641, 0.6661], ["H", "2i", 0.426, 0.2624, 0.5784], ["H", "2i", 0.4619, 0.1064, 0.5068], ["C", "2i", 0.0221, 0.6722, 0.223], ["C", "2i", 0.0456, 0.568, 0.5068], ["C", "2i", 0.1347, 0.3943, 0.7661], ["C", "2i", 0.1421, 0.181, 0.8718], ["C", "2i", 0.2563, 0.1032, 0.5803], ["C", "2i", 0.2779, 0.2903, 0.9328], ["C", "2i", 0.3466, 0.129, 0.0319], ["C", "2i", 0.3967, 0.9695, 0.7079], ["C", "2i", 0.4213, 0.0709, 0.1071], ["C", "2i", 0.4245, 0.1695, 0.5871], ["C", "2i", 0.4687, 0.9206, 0.225], ["C", "2i", 0.4873, 0.4912, 0.5615], ["O", "2i", 0.0072, 0.6667, 0.5749], ["O", "2i", 0.1494, 0.569, 0.449], ["O", "2i", 0.3447, 0.4408, 0.5517], ["O", "2i", 0.3867, 0.4719, 0.3387], ["S", "2i", 0.0414, 0.8416, 0.244], ["S", "2i", 0.1514, 0.052, 0.9186], ["S", "2i", 0.2273, 0.9381, 0.5732], ["S", "2i", 0.3088, 0.4358, 0.911], ["S", "2i", 0.3221, 0.9168, 0.0905], ["S", "2i", 0.3913, 0.8475, 0.7672], ["S", "2i", 0.4241, 0.7778, 0.2502], ["S", "2i", 0.439, 0.2855, 0.0508], ["Cl", "2i", 0.0251, 0.3427, 0.1442], ["Cl", "2i", 0.2093, 0.1716, 0.3011]], "relaxed_in": "r²SCAN+rVV10", "starting_structure": "a measured one from the Crystallography Open Database"}, "values": {"mean_charges_e": {"Fe": 1.78, "H": 0.09, "C": 0.1, "O": -1.23, "S": 0.31, "Cl": -0.62}, "charges_of_unlike_sites_e": {"C1": -0.09, "C2": 1.74, "C3": -0.1, "C4": -0.31, "C5": -0.1, "C6": -0.31, "C7": -0.34, "C8": -0.31, "C9": -0.33, "C10": -0.09, "C11": -0.33, "C12": 1.74, "S1": 0.2, "S2": 0.43, "S3": 0.21, "S4": 0.21, "S5": 0.4, "S6": 0.37, "S7": 0.21, "S8": 0.4}, "mean_basin_volumes_Å3": {"Fe": 8.5, "H": 5.9, "C": 8.7, "O": 16.4, "S": 24.0, "Cl": 32.0}}, "ground_state": {"method": "r²SCAN+rVV10", "program": "our DFT code", "energy_above_hull_meV_per_atom": 231, "magnetic_order": "antiferromagnetic"}, "run_times": {"this_property": ["Our DFT code, r²SCAN+rVV10 single point with Bader charges (70 atoms, 48 k-points, spin-polarised): 6.8 min on 16 vCPUs (AMD EPYC)."]}}